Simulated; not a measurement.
{"formula": "MnGeO3", "space_group": "C2/c", "property": "phonon spectrum", "method": {"name": "harmonic phonons by finite displacements in r²SCAN+U", "program": "The DFT code for the forces and phonopy 4.13 for the interpolation, with our own scripts for the force constants and sums", "known_error": "In our tests of r²SCAN on magnetic insulators, mostly with a U, the highest optical frequency at Γ, without any longitudinal shift, was typically 1% from the measured one and at worst 35% (17 crystals), and the entropy, which lacks the spins' part, up to 22% too low (4)."}, "notes": ["The force constants are from frozen waves at 6 distinct wavevectors, on a superlattice that is at least 10 Å across.", "The LO–TO splitting is from Born charges and ε∞ found by perturbation theory with PBEsol+U, on the crystal as relaxed in PBEsol+U, with a U of 3.9 eV on Mn, so the longitudinal modes and the highest frequency are less sure than the rest.", "The optical frequencies at Γ are without the shift of the longitudinal modes.", "The sums over the modes are given whether or not the crystal survives to each temperature, and leave out anharmonicity, thermal expansion and the spins' part.", "An instability between the calculated wavevectors could be missed, as could a weak one to a uniform strain.", "The Debye temperature is that of a Debye spectrum with the same mean frequency, and can lie far from the usual one, which rests on the sound waves.", "The dispersion's lines are in the reciprocal axes of the conventional cell, and run from Γ up to the wave that doubles the primitive cell. A point with * is interpolated, which is least sure for the lowest branches, and can make a real mode imaginary. At ζ = 0 the longitudinal modes have their shift for that direction.", "Wavevectors q are in the reciprocal axes of the conventional cell.", "The remaining notes are on the crystal's structure and ground state.", "In our tests on oxides of divalent Mn or Ni, the gap in r²SCAN with a U was mostly too narrow, by up to 1.8 eV.", "r²SCAN+U can choose the wrong magnetic order, or give one to a crystal that really has none."], "values": {"has_imaginary_modes": false, "highest_frequency_cm-1": 871, "optical_frequencies_at_gamma_cm-1": [87, 102, 122, 122, 126, 140, 141, 146, 152, 157, 162, 182, 186, 204, 208, 217, 228, 236, 240, 247, 256, 261, 265, 271, 278, 298, 298, 301, 310, 329, 342, 345, 356, 371, 372, 387, 395, 408, 423, 433, 435, 510, 534, 549, 556, 691, 692, 705, 711, 732, 767, 771, 778, 807, 814, 816, 823], "highest_longitudinal_frequency_at_gamma_cm-1": 856, "frequencies_at_zone_boundary_cm-1": {"q = (1/2, 1/2, 0)": [62, 72, 75, 80, 119, 121, 125, 133, 135, 146, 147, 151, 161, 164, 176, 188, 204, 210, 213, 220, 227, 241, 247, 258, 265, 266, 278, 283, 291, 305, 309, 320, 327, 338, 357, 362, 365, 378, 392, 402, 420, 421, 430, 442, 517, 537, 545, 567, 691, 692, 712, 715, 760, 766, 775, 788, 805, 810, 819, 861], "q = (0, 0, 1/2)": [83, 83, 97, 97, 109, 109, 122, 122, 142, 142, 155, 155, 167, 167, 189, 189, 206, 206, 219, 219, 223, 223, 234, 234, 256, 256, 272, 272, 291, 291, 316, 316, 336, 336, 347, 347, 385, 385, 396, 396, 422, 422, 455, 455, 539, 539, 550, 550, 702, 702, 720, 720, 763, 763, 776, 776, 810, 810, 826, 826], "q = (1, 0, 0)": [84, 93, 93, 98, 102, 115, 121, 133, 136, 139, 143, 146, 169, 185, 187, 189, 199, 200, 210, 211, 215, 236, 238, 262, 264, 276, 282, 283, 306, 309, 309, 311, 337, 339, 340, 358, 367, 374, 395, 396, 410, 416, 441, 448, 509, 539, 542, 571, 690, 692, 714, 732, 747, 752, 781, 797, 804, 808, 808, 871], "q = (1/2, 1/2, 1/2)": [95, 97, 107, 113, 118, 121, 124, 129, 131, 140, 148, 153, 162, 167, 188, 189, 200, 202, 214, 220, 223, 229, 233, 239, 244, 270, 276, 284, 288, 301, 302, 323, 329, 330, 344, 358, 373, 374, 386, 414, 418, 424, 432, 463, 532, 538, 552, 560, 699, 703, 718, 727, 755, 758, 775, 781, 810, 815, 821, 831], "q = (1, 0, 1/2)": [108, 108, 118, 118, 119, 119, 129, 129, 136, 136, 152, 152, 161, 161, 172, 172, 204, 204, 207, 207, 236, 236, 250, 250, 253, 253, 290, 290, 297, 297, 303, 303, 323, 323, 349, 349, 376, 376, 399, 399, 408, 408, 452, 452, 531, 531, 561, 561, 701, 701, 718, 718, 755, 755, 784, 784, 814, 814, 825, 825]}, "dispersion_cm-1": {"(ζ, 0, 0)": {"ζ = 0": [0, 0, 0, 87, 102, 122, 123, 126, 140, 141, 147, 152, 157, 162, 182, 191, 208, 216, 228, 229, 236, 239, 256, 261, 265, 271, 278, 281, 298, 301, 306, 310, 334, 342, 345, 357, 371, 372, 387, 395, 413, 423, 433, 435, 529, 534, 549, 556, 691, 692, 705, 711, 767, 771, 778, 793, 807, 816, 823, 846], "ζ = 1/2*": [52, 55, 92, 97, 107, 116, 121, 133, 136, 137, 137, 145, 154, 179, 181, 191, 201, 212, 214, 223, 239, 239, 247, 258, 260, 273, 278, 294, 298, 304, 306, 313, 333, 336, 345, 365, 370, 371, 387, 397, 411, 421, 431, 445, 521, 538, 541, 565, 691, 692, 712, 716, 761, 762, 781, 795, 805, 809, 817, 861], "ζ = 1": [84, 93, 93, 98, 102, 115, 121, 133, 136, 139, 143, 146, 169, 185, 187, 189, 199, 200, 210, 211, 215, 236, 238, 262, 264, 276, 282, 283, 306, 309, 309, 311, 337, 339, 340, 358, 367, 374, 395, 396, 410, 416, 441, 448, 509, 539, 542, 571, 690, 692, 714, 732, 747, 752, 781, 797, 804, 808, 808, 871]}, "(0, ζ, 0)": {"ζ = 0": [0, 0, 0, 87, 102, 122, 122, 126, 140, 141, 146, 152, 158, 182, 182, 186, 204, 208, 217, 228, 236, 240, 247, 259, 263, 265, 271, 278, 298, 298, 301, 310, 329, 345, 356, 371, 372, 380, 395, 408, 423, 427, 433, 447, 510, 534, 549, 567, 691, 692, 705, 732, 736, 767, 771, 786, 807, 814, 816, 854], "ζ = 1/2*": [53, 64, 91, 99, 104, 115, 119, 122, 131, 148, 148, 152, 159, 171, 184, 187, 204, 206, 208, 222, 227, 237, 251, 263, 264, 268, 277, 278, 294, 298, 308, 317, 334, 335, 359, 361, 368, 373, 395, 408, 413, 425, 440, 444, 509, 539, 546, 569, 691, 692, 710, 735, 735, 764, 775, 790, 804, 813, 813, 864], "ζ = 1": [84, 93, 93, 98, 102, 115, 121, 133, 136, 139, 143, 146, 169, 185, 187, 189, 199, 200, 210, 211, 215, 236, 238, 262, 264, 276, 282, 283, 306, 309, 309, 311, 337, 339, 340, 358, 367, 374, 395, 396, 410, 416, 441, 448, 509, 539, 542, 571, 690, 692, 714, 732, 747, 752, 781, 797, 804, 808, 808, 871]}, "(0, 0, ζ)": {"ζ = 0": [0, 0, 0, 87, 102, 122, 123, 126, 140, 141, 148, 152, 157, 162, 182, 188, 204, 208, 217, 228, 236, 239, 248, 256, 261, 265, 271, 278, 298, 299, 301, 310, 342, 345, 345, 371, 372, 387, 389, 395, 423, 433, 435, 450, 528, 534, 549, 556, 691, 705, 711, 720, 765, 767, 771, 778, 807, 816, 823, 837], "ζ = 1/4*": [49, 52, 92, 102, 113, 118, 120, 126, 135, 143, 144, 153, 156, 163, 172, 182, 197, 203, 221, 226, 227, 238, 247, 249, 250, 267, 271, 284, 295, 303, 314, 316, 330, 336, 350, 358, 365, 382, 393, 408, 423, 424, 444, 458, 526, 541, 548, 555, 696, 704, 715, 720, 763, 766, 772, 779, 808, 814, 821, 834], "ζ = 1/2": [83, 83, 97, 97, 109, 109, 122, 122, 142, 142, 155, 155, 167, 167, 189, 189, 206, 206, 219, 219, 223, 223, 234, 234, 256, 256, 272, 272, 291, 291, 316, 316, 336, 336, 347, 347, 385, 385, 396, 396, 422, 422, 455, 455, 539, 539, 550, 550, 702, 702, 720, 720, 763, 763, 776, 776, 810, 810, 826, 826]}}, "density_of_states": {"bin_width_cm-1": 50, "percent_of_modes": [0, 4, 14, 9, 11, 10, 9, 7, 7, 1, 4, 2, 0, 2, 5, 6, 6, 1]}, "mean_frequency_cm-1": 370, "mean_frequency_by_element_cm-1": {"Mn": 186, "Ge": 293, "O": 457}, "debye_temperature_of_the_mean_frequency_K": 710, "widest_gap_cm-1": 119, "branch_groups": [{"branches": 44, "range_cm-1": [0, 465], "kinetic_energy_percent": {"O": 51, "Mn": 27, "Ge": 22}}, {"branches": 4, "range_cm-1": [508, 571], "kinetic_energy_percent": {"O": 80, "Ge": 19}}, {"branches": 12, "range_cm-1": [690, 871], "kinetic_energy_percent": {"O": 88, "Ge": 12}}], "zero_point_energy_meV_per_atom": 68.8, "vibrational_free_energy_meV_per_atom": {"50 K": 69, "100 K": 67, "200 K": 58, "298 K": 42, "600 K": -44, "1000 K": -213}, "vibrational_entropy_J_per_K_mol_atoms": {"50 K": 1.1, "100 K": 4.7, "200 K": 12.7, "298 K": 19.4, "600 K": 34.2, "1000 K": 46.3}, "isochoric_heat_capacity_J_per_K_mol_atoms": {"50 K": 2.7, "100 K": 8.1, "200 K": 15.1, "298 K": 18.8, "600 K": 22.9, "1000 K": 24.2}, "isochoric_specific_heat_at_298_K_J_per_g_K": 0.535, "mean_on_site_force_constant_N_per_m": {"Mn": 137, "Ge": 560, "O": 245}, "rms_displacement_along_one_axis_at_298_K_Å": {"Mn": 0.084, "Ge": 0.068, "O": 0.086}, "rms_displacement_along_one_axis_at_0_K_Å": {"Mn": 0.045, "Ge": 0.036, "O": 0.057}, "rms_displacement_by_axis_at_298_K_Å": {"Mn": {"a": 0.092, "b": 0.084, "c": 0.08}, "Ge": {"a": 0.066, "b": 0.073, "c": 0.068}, "O": {"a": 0.087, "b": 0.088, "c": 0.083}}}, "measured": ["Measured on MnGeO3 (orthopyroxene (enstatite type), Pbca): Debye temperature 230 K (calorimetric, from heat capacity between 15.6 and 29 K)."], "structure": {"cell": {"a": 9.942, "b": 9.283, "c": 5.272, "beta": 101.61}, "sites": [["Mn", "4e", 0, 0.0955, 0.25], ["Mn", "4e", 0, 0.7239, 0.25], ["Ge", "8f", 0.2018, 0.4082, 0.2823], ["O", "8f", 0.1194, 0.0918, 0.6421], ["O", "8f", 0.1198, 0.2617, 0.1233], ["O", "8f", 0.1434, 0.4376, 0.5807]], "relaxed_in": "r²SCAN+U (U = 1.7 eV on Mn)", "starting_structure": "a calculated one from the Materials Project"}, "ground_state": {"method": "r²SCAN+U", "program": "dft", "energy_above_hull_meV_per_atom": 0, "magnetic_order": "antiferromagnetic"}, "notes_on_the_results": {"notes": ["The zone's boundary is listed only where a wave doubles the cell. The softest mode there has 42% of its kinetic energy on Ge, 37% on Mn and 20% on O.", "The forces are those of its calculated antiferromagnetic order at 0 K."]}, "run_times": {"this_property": ["r²SCAN+U single point, 139 runs (spin-polarised): from 24 s (20 atoms, 96 k-points) to 3.6 min (40 atoms, 48 k-points) on 16 vCPUs, summing to 2.4 h.", "PBEsol+U single point (20 atoms, 40 k-points, spin-polarised): 26 s on 4 vCPUs (AMD EPYC).", "PBEsol+U single point (20 atoms, 144 k-points, spin-polarised): 18 s on 16 vCPUs (AMD EPYC).", "PBEsol+U relaxation (20 atoms, 40 k-points, spin-polarised, 5 steps): 15 s on 16 vCPUs (AMD EPYC).", "PBEsol+U single point with band energies, 3 runs (20 atoms, 144 k-points, spin-polarised): from 16 s (bands at 20 k-points) to 37 s (bands at 97 k-points) on 16 vCPUs (AMD EPYC), summing to 74 s.", "PBEsol+U DFPT permittivity and Born charges with their ground state (20 atoms, 75 k-points, 144-point k-mesh for the field's response in a reduced basis, spin-polarised): 5.9 min on 16 vCPUs (AMD EPYC).", "phonopy, phonon spectrum and thermal properties from given force constants (20 atoms): 6 s on 4 vCPUs (AMD EPYC).", "phonopy, phonon density of states from given force constants (20 atoms): 3 s on 4 vCPUs (AMD EPYC).", "phonopy, phonon dispersion from given force constants (20 atoms): 2 s on 4 vCPUs (AMD EPYC).", "Together these used 40 vCPU-hours."]}}